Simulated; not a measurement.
{"formula": "AgCu2AsS4", "space_group": "I-42m", "property": "effective masses", "method": {"name": "r²SCAN without spin–orbit coupling or phonons, as the bare bands' conductivity masses, averaged over each edge's carriers at 300 K", "program": "The DFT code and BoltzTraP2 26.3.1"}, "notes": ["A carrier's mass is the harmonic mean over directions.", "The distance to the next band is the least at one k-point, among the states within 0.1 eV of the edge.", "A density-of-states mass gives the effective density of states at 300 K, and can lie under the conductivity mass where a band isn't parabolic.", "The remaining notes are on the crystal's structure and ground state.", "r²SCAN puts Cu's and Ag's filled d levels too high, so such a compound's gap is typically 0.6 to 1.1 eV too narrow, and can close."], "caution": "Some of these results are doubtful; see the notes after them.", "structure": {"cell": {"a": 5.531, "c": 10.167}, "sites": [["Ag", "2a", 0, 0, 0], ["Cu", "4d", 0, 0.5, 0.25], ["As", "2b", 0, 0, 0.5], ["S", "8i", 0.2264, 0.2264, 0.3661]], "relaxed_in": "r²SCAN", "starting_structure": "a calculated one from the Alexandria database"}, "values": {"electron_mass_mₑ": 0.17, "electron_masses_by_direction_mₑ": {"in the ab plane": 0.2, "along c": 0.14}, "electron_density_of_states_mass_mₑ": 0.15, "effective_density_of_conduction_states_at_300_K_per_cm3": 1.5e+18, "conduction_bottom_at": "Γ", "distance_to_the_next_conduction_band_eV": 1.45, "hole_mass_mₑ": 0.61, "hole_masses_by_direction_mₑ": {"in the ab plane": 0.7, "along c": 0.48}, "hole_density_of_states_mass_mₑ": 0.71, "effective_density_of_valence_states_at_300_K_per_cm3": 1.5e+19, "valence_top_at": "Γ", "distance_to_the_next_valence_band_eV": 0.04}, "ground_state": {"method": "r²SCAN", "program": "dft", "energy_above_hull_meV_per_atom": 21, "magnetic_order": "none"}, "notes_on_the_results": {"notes": ["The gap of these bands, 0.41 eV, is well under HSE06's with spin–orbit coupling, 1.20, so a light band's mass is probably too light."], "on_the_method": {"known_error": "These bands' gap is far from HSE06's, which our tests don't cover, and a light band's mass can then be off by a factor of two or more."}}, "run_times": {"this_property": ["r²SCAN single point with band energies, 2 runs (8 atoms, 147 k-points): 9 s (bands at 46 k-points) and 12 s (bands at 77 k-points) on 4 vCPUs (AMD EPYC).", "r²SCAN single point with band energies, 4 runs (8 atoms, 147 k-points): from 11 s to 24 s (both of those: bands at 320 k-points) on 16 vCPUs (AMD EPYC), summing to 70 s.", "BoltzTraP2, band interpolation and Boltzmann transport (8 atoms, 4 bands, 500 irreducible k-points): 18 s on 4 vCPUs (AMD EPYC).", "Together these used 21 vCPU-minutes."]}}